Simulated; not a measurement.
{"material": "amorphous Zr₀.₈Sm₀.₂O₁.₃₈N₀.₃₅ on 4H-SiC", "family": "amorphous insulators on GaN and silicon carbide", "design": {"channel": "4H-SiC", "host": "Zr", "guest": "Sm", "share": 0.2, "nitrogen": 0.2}, "what": "one periodic stack of partly crystallised Zr₀.₈Sm₀.₂O₁.₃₈N₀.₃₅ and 4H-SiC(0001), with two interfaces", "formula": "Sm7Zr28C120H24N15O56Si120", "method": "Quenched from the melt with the learned potential PET-MAD, and partly relaxed in r²SCAN (our DFT code) with the channel's inner planes held. The barriers use this stack's line-up, HSE06 edges for the channel, and dielectric-dependent PBE0 edges for the vibrating glass. The channel is two mirrored halves, whose backs are capped with hydrogen and face each other across a gap.", "check_against_measurements": {"summary": "Barriers for holes were compared with 18 photoemission values from three groups, mostly of simple oxides on GaN. A change of insulator within one group's values was 0.63 eV off, against 1.03 eV for predicting no change, but among the metal oxides alone it was hardly better than predicting no change. Barriers for electrons failed the same check (1.6 eV off, no better than no change), and oxynitrides, the interface's own dipole and the other properties are unchecked.", "properties": {"barrier for holes": {"bar": "missed, with an error in a change of 0.63 eV, where 0.5 was allowed and predicting no change gives 1.03", "least_change_taken_as_resolved": "0.65 eV"}}, "failed": {"barrier for electrons": "an error in a change of 1.63 eV, against a bar of 0.50 and 1.60 for predicting no change"}}, "known_limit": "Against 12 measured cases on GaN and SiC, ten of this method's conduction edges were within about 0.8 eV, as often high as low. MgO's was about 3 eV too low, and that of an oxide of Al and Ti 1.5 eV too high. So a change in the barrier for electrons between insulators was no better than predicting none. Where our DFT code holds a lanthanide's 4f shell in the core, it uses pslibrary's PAW files with an added f projector. That projector was set by agreement with VASP, so a repeat in VASP isn't wholly independent.", "caveats": ["The learned potential treated Sm as Y. DFT has Sm with its 4f shell in the core, so the edges leave out any 4f levels.", "By our own rule, a cell is partly crystallised if its cations' strongest Bragg peak is over half a perfect crystal's. Glassy ones have 0.15 to 0.4 of it, and some lie between.", "The hybrid's gaps of these glasses can miss those of real films by about 2 eV either way. Silica's is 9.9 eV against a measured 8.9 (Afanas'ev and Stesmans, 2000), and MgO's barriers on GaN are 2.3 eV for holes and 0.1 for electrons, against a measured 1.2 and 2.8 (Supardan and colleagues, 2019)."], "quench_ps": 13.8, "partly_crystallised": true, "strongest_bragg_peak_of_the_cations": 0.547, "barriers_ev": {"electrons": -0.026, "holes": 1.075}, "r2scan_gap_at_one_k_point_ev": 1.913, "largest_force_left_ev_angstrom": 0.25, "structure_from_learned_potential": {"lattice_angstrom": [[9.228, 5.328, 0.0], [-9.228, 5.328, 0.0], [0.0, 0.0, 44.416]], "sites_fractional": [["Si", 0.0033, 0.5001, 0.6182], ["Si", 0.1684, 0.8344, 0.6161], ["Si", 0.0004, 0.0008, 0.6173], ["Si", 0.1671, 0.3338, 0.6158], ["Si", 0.3323, 0.6689, 0.6173], ["Si", 0.3315, 0.1681, 0.6159], ["Si", 0.5001, 0.5025, 0.6182], ["Si", 0.6669, 0.8349, 0.617], ["Si", 0.4992, 0.0058, 0.6174], ["Si", 0.668, 0.3354, 0.6169], ["Si", 0.8339, 0.6685, 0.6181], ["Si", 0.8329, 0.1697, 0.6174], ["C", 0.1666, 0.6675, 0.6025], ["C", 0.3335, 0.0028, 0.6024], ["C", 0.1658, 0.1668, 0.6023], ["C", 0.3339, 0.5018, 0.6031], ["C", 0.5007, 0.8377, 0.6038], ["C", 0.5004, 0.3353, 0.6035], ["C", 0.6663, 0.668, 0.6031], ["C", 0.8334, 0.0022, 0.6037], ["C", 0.667, 0.1687, 0.603], ["C", 0.835, 0.5015, 0.6038], ["C", 0.0007, 0.8345, 0.6032], ["C", 0.9998, 0.3327, 0.6027], ["Si", 0.1663, 0.6664, 0.5603], ["Si", 0.3334, 0.0004, 0.5601], ["Si", 0.1662, 0.1664, 0.56], ["Si", 0.3336, 0.5005, 0.5605], ["Si", 0.5001, 0.8342, 0.5607], ["Si", 0.5003, 0.3341, 0.5605], ["Si", 0.6664, 0.6667, 0.5606], ["Si", 0.8333, 0.0004, 0.5606], ["Si", 0.6668, 0.167, 0.5604], ["Si", 0.8338, 0.5004, 0.5609], ["Si", 0.9998, 0.8332, 0.5606], ["Si", 0.9998, 0.3332, 0.5603], ["C", 0.1667, 0.5, 0.5463], ["C", 0.3333, 0.8333, 0.5463], ["C", 0.1667, 1.0, 0.5463], ["C", 0.3333, 0.3333, 0.5463], ["C", 0.5, 0.6667, 0.5463], ["C", 0.5, 0.1667, 0.5463], ["C", 0.6667, 0.5, 0.5463], ["C", 0.8333, 0.8333, 0.5463], ["C", 0.6667, 1.0, 0.5463], ["C", 0.8333, 0.3333, 0.5463], ["C", 0.0, 0.6667, 0.5463], ["C", 0.0, 0.1667, 0.5463], ["Si", 0.1667, 0.5, 0.5036], ["Si", 0.3333, 0.8333, 0.5036], ["Si", 0.1667, 1.0, 0.5036], ["Si", 0.3333, 0.3333, 0.5036], ["Si", 0.5, 0.6667, 0.5036], ["Si", 0.5, 0.1667, 0.5036], ["Si", 0.6667, 0.5, 0.5036], ["Si", 0.8333, 0.8333, 0.5036], ["Si", 0.6667, 1.0, 0.5036], ["Si", 0.8333, 0.3333, 0.5036], ["Si", 0.0, 0.6667, 0.5036], ["Si", 0.0, 0.1667, 0.5036], ["C", 0.1667, 0.6667, 0.4894], ["C", 0.3333, 0.0, 0.4894], ["C", 0.1667, 0.1667, 0.4894], ["C", 0.3333, 0.5, 0.4894], ["C", 0.5, 0.8333, 0.4894], ["C", 0.5, 0.3333, 0.4894], ["C", 0.6667, 0.6667, 0.4894], ["C", 0.8333, 0.0, 0.4894], ["C", 0.6667, 0.1667, 0.4894], ["C", 0.8333, 0.5, 0.4894], ["C", 0.0, 0.8333, 0.4894], ["C", 0.0, 0.3333, 0.4894], ["Si", 0.1667, 0.6667, 0.4469], ["Si", 0.3333, 0.0, 0.4469], ["Si", 0.1667, 0.1667, 0.4469], ["Si", 0.3333, 0.5, 0.4469], ["Si", 0.5, 0.8333, 0.4469], ["Si", 0.5, 0.3333, 0.4469], ["Si", 0.6667, 0.6667, 0.4469], ["Si", 0.8333, 0.0, 0.4469], ["Si", 0.6667, 0.1667, 0.4469], ["Si", 0.8333, 0.5, 0.4469], ["Si", 0.0, 0.8333, 0.4469], ["Si", 0.0, 0.3333, 0.4469], ["C", 1.0, 0.5, 0.4329], ["C", 0.1667, 0.8333, 0.4329], ["C", 0.0, 0.0, 0.4329], ["C", 0.1667, 0.3333, 0.4329], ["C", 0.3333, 0.6667, 0.4329], ["C", 0.3333, 0.1667, 0.4329], ["C", 0.5, 0.5, 0.4329], ["C", 0.6667, 0.8333, 0.4329], ["C", 0.5, 1.0, 0.4329], ["C", 0.6667, 0.3333, 0.4329], ["C", 0.8333, 0.6667, 0.4329], ["C", 0.8333, 0.1667, 0.4329], ["Si", 1.0, 0.5, 0.3902], ["Si", 0.1667, 0.8333, 0.3902], ["Si", 0.0, 0.0, 0.3902], ["Si", 0.1667, 0.3333, 0.3902], ["Si", 0.3333, 0.6667, 0.3902], ["Si", 0.3333, 0.1667, 0.3902], ["Si", 0.5, 0.5, 0.3902], ["Si", 0.6667, 0.8333, 0.3902], ["Si", 0.5, 1.0, 0.3902], ["Si", 0.6667, 0.3333, 0.3902], ["Si", 0.8333, 0.6667, 0.3902], ["Si", 0.8333, 0.1667, 0.3902], ["C", 0.1667, 0.6667, 0.376], ["C", 0.3333, 0.0, 0.376], ["C", 0.1667, 0.1667, 0.376], ["C", 0.3333, 0.5, 0.376], ["C", 0.5, 0.8333, 0.376], ["C", 0.5, 0.3333, 0.376], ["C", 0.6667, 0.6667, 0.376], ["C", 0.8333, 0.0, 0.376], ["C", 0.6667, 0.1667, 0.376], ["C", 0.8333, 0.5, 0.376], ["C", 0.0, 0.8333, 0.376], ["C", 0.0, 0.3333, 0.376], ["H", 0.1667, 0.6667, 0.3519], ["H", 0.3333, 0.0, 0.3519], ["H", 0.1667, 0.1667, 0.3519], ["H", 0.3333, 0.5, 0.3519], ["H", 0.5, 0.8333, 0.3519], ["H", 0.5, 0.3333, 0.3519], ["H", 0.6667, 0.6667, 0.3519], ["H", 0.8333, 0.0, 0.3519], ["H", 0.6667, 0.1667, 0.3519], ["H", 0.8333, 0.5, 0.3519], ["H", 0.0, 0.8333, 0.3519], ["H", 0.0, 0.3333, 0.3519], ["Si", 0.0007, 0.5012, 0.999], ["Si", 0.1678, 0.8373, 0.9989], ["Si", 0.0056, 0.0009, 0.0011], ["Si", 0.1675, 0.3324, 0.9996], ["Si", 0.3326, 0.6667, 0.9988], ["Si", 0.3338, 0.1677, 0.999], ["Si", 0.5043, 0.507, 0.998], ["Si", 0.6711, 0.8344, 0.0012], ["Si", 0.4983, 0.0006, 1.0], ["Si", 0.6686, 0.3317, 0.9987], ["Si", 0.8358, 0.6687, 0.9996], ["Si", 0.8347, 0.1656, 0.9988], ["C", 0.1675, 0.6695, 0.0132], ["C", 0.3337, 0.001, 0.0146], ["C", 0.1691, 0.1691, 0.0148], ["C", 0.3345, 0.5011, 0.0135], ["C", 0.5001, 0.8332, 0.0137], ["C", 0.503, 0.337, 0.0126], ["C", 0.6687, 0.6676, 0.0151], ["C", 0.8379, 0.0025, 0.0144], ["C", 0.6681, 0.166, 0.0139], ["C", 0.8339, 0.4991, 0.0137], ["C", 0.0024, 0.8338, 0.0148], ["C", 0.0002, 0.3332, 0.0137], ["Si", 0.1668, 0.6674, 0.056], ["Si", 0.3332, 0.0004, 0.0565], ["Si", 0.1677, 0.1673, 0.0567], ["Si", 0.3338, 0.5002, 0.056], ["Si", 0.4994, 0.833, 0.0563], ["Si", 0.5002, 0.3338, 0.0556], ["Si", 0.6668, 0.6663, 0.0567], ["Si", 0.8344, 0.0008, 0.0566], ["Si", 0.6671, 0.1668, 0.0563], ["Si", 0.8332, 0.4996, 0.0561], ["Si", 0.0005, 0.8332, 0.0567], ["Si", 0.9997, 0.3331, 0.0561], ["C", 0.1667, 0.5, 0.0707], ["C", 0.3333, 0.8333, 0.0707], ["C", 0.1667, 1.0, 0.0707], ["C", 0.3333, 0.3333, 0.0707], ["C", 0.5, 0.6667, 0.0707], ["C", 0.5, 0.1667, 0.0707], ["C", 0.6667, 0.5, 0.0707], ["C", 0.8333, 0.8333, 0.0707], ["C", 0.6667, 1.0, 0.0707], ["C", 0.8333, 0.3333, 0.0707], ["C", 0.0, 0.6667, 0.0707], ["C", 0.0, 0.1667, 0.0707], ["Si", 0.1667, 0.5, 0.1134], ["Si", 0.3333, 0.8333, 0.1134], ["Si", 0.1667, 1.0, 0.1134], ["Si", 0.3333, 0.3333, 0.1134], ["Si", 0.5, 0.6667, 0.1134], ["Si", 0.5, 0.1667, 0.1134], ["Si", 0.6667, 0.5, 0.1134], ["Si", 0.8333, 0.8333, 0.1134], ["Si", 0.6667, 1.0, 0.1134], ["Si", 0.8333, 0.3333, 0.1134], ["Si", 0.0, 0.6667, 0.1134], ["Si", 0.0, 0.1667, 0.1134], ["C", 0.1667, 0.6667, 0.1276], ["C", 0.3333, 0.0, 0.1276], ["C", 0.1667, 0.1667, 0.1276], ["C", 0.3333, 0.5, 0.1276], ["C", 0.5, 0.8333, 0.1276], ["C", 0.5, 0.3333, 0.1276], ["C", 0.6667, 0.6667, 0.1276], ["C", 0.8333, 0.0, 0.1276], ["C", 0.6667, 0.1667, 0.1276], ["C", 0.8333, 0.5, 0.1276], ["C", 0.0, 0.8333, 0.1276], ["C", 0.0, 0.3333, 0.1276], ["Si", 0.1667, 0.6667, 0.1701], ["Si", 0.3333, 0.0, 0.1701], ["Si", 0.1667, 0.1667, 0.1701], ["Si", 0.3333, 0.5, 0.1701], ["Si", 0.5, 0.8333, 0.1701], ["Si", 0.5, 0.3333, 0.1701], ["Si", 0.6667, 0.6667, 0.1701], ["Si", 0.8333, 0.0, 0.1701], ["Si", 0.6667, 0.1667, 0.1701], ["Si", 0.8333, 0.5, 0.1701], ["Si", 0.0, 0.8333, 0.1701], ["Si", 0.0, 0.3333, 0.1701], ["C", 1.0, 0.5, 0.1841], ["C", 0.1667, 0.8333, 0.1841], ["C", 0.0, 0.0, 0.1841], ["C", 0.1667, 0.3333, 0.1841], ["C", 0.3333, 0.6667, 0.1841], ["C", 0.3333, 0.1667, 0.1841], ["C", 0.5, 0.5, 0.1841], ["C", 0.6667, 0.8333, 0.1841], ["C", 0.5, 1.0, 0.1841], ["C", 0.6667, 0.3333, 0.1841], ["C", 0.8333, 0.6667, 0.1841], ["C", 0.8333, 0.1667, 0.1841], ["Si", 1.0, 0.5, 0.2268], ["Si", 0.1667, 0.8333, 0.2268], ["Si", 0.0, 0.0, 0.2268], ["Si", 0.1667, 0.3333, 0.2268], ["Si", 0.3333, 0.6667, 0.2268], ["Si", 0.3333, 0.1667, 0.2268], ["Si", 0.5, 0.5, 0.2268], ["Si", 0.6667, 0.8333, 0.2268], ["Si", 0.5, 1.0, 0.2268], ["Si", 0.6667, 0.3333, 0.2268], ["Si", 0.8333, 0.6667, 0.2268], ["Si", 0.8333, 0.1667, 0.2268], ["C", 0.1667, 0.6667, 0.241], ["C", 0.3333, 0.0, 0.241], ["C", 0.1667, 0.1667, 0.241], ["C", 0.3333, 0.5, 0.241], ["C", 0.5, 0.8333, 0.241], ["C", 0.5, 0.3333, 0.241], ["C", 0.6667, 0.6667, 0.241], ["C", 0.8333, 0.0, 0.241], ["C", 0.6667, 0.1667, 0.241], ["C", 0.8333, 0.5, 0.241], ["C", 0.0, 0.8333, 0.241], ["C", 0.0, 0.3333, 0.241], ["H", 0.1667, 0.6667, 0.265], ["H", 0.3333, 0.0, 0.265], ["H", 0.1667, 0.1667, 0.265], ["H", 0.3333, 0.5, 0.265], ["H", 0.5, 0.8333, 0.265], ["H", 0.5, 0.3333, 0.265], ["H", 0.6667, 0.6667, 0.265], ["H", 0.8333, 0.0, 0.265], ["H", 0.6667, 0.1667, 0.265], ["H", 0.8333, 0.5, 0.265], ["H", 0.0, 0.8333, 0.265], ["H", 0.0, 0.3333, 0.265], ["N", 0.9376, 0.6054, 0.7717], ["O", 0.176, 0.8618, 0.9621], ["O", 0.8409, 0.5451, 0.8956], ["O", 0.8259, 0.154, 0.9616], ["Zr", 0.3201, 0.012, 0.6844], ["Sm", 0.8458, 0.714, 0.8694], ["O", 0.0248, 0.0059, 0.9647], ["Sm", 0.2421, 0.5012, 0.7468], ["O", 0.2325, 0.863, 0.8219], ["O", 0.4919, 0.0383, 0.7104], ["O", 0.5885, 0.3795, 0.832], ["Zr", 0.4918, 0.6849, 0.6823], ["O", 0.6808, 0.8388, 0.9652], ["O", 0.1802, 0.3315, 0.7102], ["N", 0.6544, 0.96, 0.9129], ["O", 0.8286, 0.1795, 0.6551], ["O", 0.3637, 0.0497, 0.9053], ["O", 0.0928, 0.0767, 0.91], ["Zr", 0.3283, 0.3274, 0.684], ["O", 0.6662, 0.3322, 0.6546], ["Zr", 0.6382, 0.6552, 0.7459], ["Zr", 0.5081, 0.2669, 0.7525], ["O", 0.7443, 0.6771, 0.8206], ["O", 0.6702, 0.8278, 0.7135], ["Zr", 0.7722, 0.4881, 0.806], ["O", 0.0129, 0.5014, 0.9626], ["Zr", 0.8878, 0.4258, 0.7441], ["N", 0.2984, 0.1229, 0.8489], ["O", 0.8615, 0.9462, 0.8603], ["O", 0.5041, 0.3746, 0.9006], ["Sm", 0.5192, 0.7113, 0.9299], ["O", 0.1211, 0.506, 0.826], ["O", 0.1859, 0.8423, 0.6531], ["Sm", 0.688, 0.5072, 0.9324], ["O", 0.8386, 0.6706, 0.9639], ["N", 0.0186, 0.4932, 0.6561], ["N", 0.6913, 0.3463, 0.7151], ["N", 0.0559, 0.4975, 0.7144], ["O", 0.0459, 0.0052, 0.8157], ["Zr", 0.1509, 0.4724, 0.936], ["Zr", 0.6322, 0.0958, 0.8023], ["Zr", 0.8487, 0.8471, 0.6828], ["O", 0.1054, 0.2646, 0.8483], ["N", 0.4968, 0.5008, 0.6576], ["Zr", 0.4648, 0.4584, 0.8065], ["O", 0.6694, 0.8331, 0.6549], ["O", 0.7245, 0.7248, 0.9097], ["O", 0.8847, 0.0984, 0.7852], ["O", 0.3291, 0.5399, 0.908], ["O", 0.9944, 0.997, 0.6542], ["O", 0.1624, 0.3283, 0.9629], ["Zr", 0.255, 0.0655, 0.8033], ["O", 0.5128, 0.0507, 0.8428], ["O", 0.4943, 0.5097, 0.7129], ["Zr", 0.2833, 0.9071, 0.8662], ["O", 0.3202, 0.1663, 0.6536], ["O", 0.326, 0.6568, 0.9619], ["Zr", 0.1697, 0.6674, 0.6838], ["N", 0.6895, 0.2351, 0.8921], ["Zr", 0.6872, 0.5048, 0.6847], ["Zr", 0.0076, 0.8083, 0.7404], ["O", 0.491, 0.0062, 0.9636], ["Sm", 0.8521, 0.9488, 0.9305], ["Zr", 0.2388, 0.5161, 0.8666], ["Sm", 0.3714, 0.8791, 0.7479], ["Zr", 0.0971, 0.0798, 0.8638], ["O", 0.925, 0.579, 0.8374], ["O", 0.4474, 0.0828, 0.7782], ["Zr", 0.1151, 0.6701, 0.8031], ["O", 0.4967, 0.0296, 0.6545], ["N", 0.3482, 0.2719, 0.7813], ["Zr", 0.8219, 0.8949, 0.8126], ["O", 0.4606, 0.5936, 0.7731], ["O", 0.0788, 0.865, 0.8738], ["O", 0.838, 0.1846, 0.714], ["O", 0.1677, 0.3221, 0.6531], ["O", 0.6597, 0.9323, 0.8207], ["N", 0.8063, 0.6661, 0.7163], ["O", 0.2946, 0.7285, 0.8703], ["Zr", 0.6692, 0.1822, 0.6869], ["O", 0.3889, 0.5033, 0.8413], ["Zr", 0.0001, 0.2886, 0.8126], ["Zr", 0.2217, 0.0377, 0.9388], ["O", 0.6169, 0.9775, 0.7611], ["Zr", 0.6539, 0.1273, 0.9345], ["Zr", 0.0156, 0.3313, 0.6833], ["O", 0.3678, 0.1968, 0.7119], ["Zr", 0.5047, 0.2448, 0.8724], ["O", 0.5169, 0.5263, 0.9617], ["O", 0.6276, 0.4816, 0.7703], ["O", 0.8032, 0.8313, 0.7671], ["O", 0.0256, 0.3812, 0.7702], ["O", 0.3558, 0.6941, 0.7146], ["O", 0.2568, 0.6835, 0.7734], ["Sm", 0.6938, 0.038, 0.8666], ["O", 0.1637, 0.9012, 0.7706], ["N", 0.8146, 0.2558, 0.8311], ["N", 0.8275, 0.6727, 0.6565], ["N", 0.0483, 0.4187, 0.8948], ["Zr", 0.8786, 0.4065, 0.8732], ["N", 0.3369, 0.6766, 0.6557], ["O", 0.7112, 0.2973, 0.7769], ["Zr", 0.8077, 0.0157, 0.7439], ["N", 0.181, 0.8427, 0.7118], ["O", 0.6682, 0.3215, 0.9619], ["O", 0.9658, 0.9674, 0.7206]]}, "structure_after_r2scan": {"lattice_angstrom": [[9.228, 5.328, 0.0], [-9.228, 5.328, 0.0], [0.0, 0.0, 44.416]], "sites_fractional": [["Si", 0.0022, 0.4995, 0.618], ["Si", 0.1678, 0.8337, 0.616], ["Si", 0.9997, 1.0, 0.617], ["Si", 0.1663, 0.3328, 0.6153], ["Si", 0.3314, 0.6675, 0.6172], ["Si", 0.3304, 0.1669, 0.6157], ["Si", 0.4995, 0.5016, 0.6181], ["Si", 0.6663, 0.8341, 0.6168], ["Si", 0.4983, 0.0046, 0.6173], ["Si", 0.6671, 0.3341, 0.6164], ["Si", 0.8333, 0.6681, 0.6178], ["Si", 0.8321, 0.1685, 0.617], ["C", 0.1661, 0.667, 0.6024], ["C", 0.3328, 0.0019, 0.6024], ["C", 0.165, 0.166, 0.6022], ["C", 0.3333, 0.5009, 0.603], ["C", 0.5001, 0.8367, 0.6038], ["C", 0.4995, 0.3342, 0.6034], ["C", 0.6657, 0.6675, 0.603], ["C", 0.8326, 0.0013, 0.6035], ["C", 0.6662, 0.1676, 0.6028], ["C", 0.8341, 0.5008, 0.6036], ["C", 0.0005, 0.8341, 0.603], ["C", 0.9992, 0.332, 0.6026], ["Si", 0.1662, 0.6663, 0.5603], ["Si", 0.3333, 0.0002, 0.5601], ["Si", 0.166, 0.166, 0.5599], ["Si", 0.3336, 0.5004, 0.5605], ["Si", 0.5, 0.834, 0.5607], ["Si", 0.5, 0.3338, 0.5605], ["Si", 0.6662, 0.6664, 0.5606], ["Si", 0.8331, 0.0002, 0.5606], ["Si", 0.6666, 0.1667, 0.5603], ["Si", 0.8338, 0.5004, 0.5608], ["Si", 0.9998, 0.8331, 0.5605], ["Si", 0.9996, 0.333, 0.5603], ["C", 0.1667, 0.5, 0.5463], ["C", 0.3333, 0.8333, 0.5463], ["C", 0.1667, 1.0, 0.5463], ["C", 0.3333, 0.3333, 0.5463], ["C", 0.5, 0.6667, 0.5463], ["C", 0.5, 0.1667, 0.5463], ["C", 0.6667, 0.5, 0.5463], ["C", 0.8333, 0.8333, 0.5463], ["C", 0.6667, 1.0, 0.5463], ["C", 0.8333, 0.3333, 0.5463], ["C", 0.0, 0.6667, 0.5463], ["C", 0.0, 0.1667, 0.5463], ["Si", 0.1667, 0.5, 0.5036], ["Si", 0.3333, 0.8333, 0.5036], ["Si", 0.1667, 1.0, 0.5036], ["Si", 0.3333, 0.3333, 0.5036], ["Si", 0.5, 0.6667, 0.5036], ["Si", 0.5, 0.1667, 0.5036], ["Si", 0.6667, 0.5, 0.5036], ["Si", 0.8333, 0.8333, 0.5036], ["Si", 0.6667, 1.0, 0.5036], ["Si", 0.8333, 0.3333, 0.5036], ["Si", 0.0, 0.6667, 0.5036], ["Si", 0.0, 0.1667, 0.5036], ["C", 0.1667, 0.6667, 0.4894], ["C", 0.3333, 0.0, 0.4894], ["C", 0.1667, 0.1667, 0.4894], ["C", 0.3333, 0.5, 0.4894], ["C", 0.5, 0.8333, 0.4894], ["C", 0.5, 0.3333, 0.4894], ["C", 0.6667, 0.6667, 0.4894], ["C", 0.8333, 0.0, 0.4894], ["C", 0.6667, 0.1667, 0.4894], ["C", 0.8333, 0.5, 0.4894], ["C", 0.0, 0.8333, 0.4894], ["C", 0.0, 0.3333, 0.4894], ["Si", 0.1667, 0.6667, 0.4469], ["Si", 0.3333, 0.0, 0.4469], ["Si", 0.1667, 0.1667, 0.4469], ["Si", 0.3333, 0.5, 0.4469], ["Si", 0.5, 0.8333, 0.4469], ["Si", 0.5, 0.3333, 0.4469], ["Si", 0.6667, 0.6667, 0.4469], ["Si", 0.8333, 0.0, 0.4469], ["Si", 0.6667, 0.1667, 0.4469], ["Si", 0.8333, 0.5, 0.4469], ["Si", 0.0, 0.8333, 0.4469], ["Si", 0.0, 0.3333, 0.4469], ["C", 1.0, 0.5, 0.4329], ["C", 0.1667, 0.8333, 0.4329], ["C", 0.0, 0.0, 0.4329], ["C", 0.1667, 0.3333, 0.4329], ["C", 0.3333, 0.6667, 0.4329], ["C", 0.3333, 0.1667, 0.4329], ["C", 0.5, 0.5, 0.4329], ["C", 0.6667, 0.8333, 0.4329], ["C", 0.5, 1.0, 0.4329], ["C", 0.6667, 0.3333, 0.4329], ["C", 0.8333, 0.6667, 0.4329], ["C", 0.8333, 0.1667, 0.4329], ["Si", 1.0, 0.5, 0.3902], ["Si", 0.1667, 0.8333, 0.3902], ["Si", 0.0, 0.0, 0.3902], ["Si", 0.1667, 0.3333, 0.3902], ["Si", 0.3333, 0.6667, 0.3902], ["Si", 0.3333, 0.1667, 0.3902], ["Si", 0.5, 0.5, 0.3902], ["Si", 0.6667, 0.8333, 0.3902], ["Si", 0.5, 1.0, 0.3902], ["Si", 0.6667, 0.3333, 0.3902], ["Si", 0.8333, 0.6667, 0.3902], ["Si", 0.8333, 0.1667, 0.3902], ["C", 0.1667, 0.6667, 0.376], ["C", 0.3333, 0.0, 0.376], ["C", 0.1667, 0.1667, 0.376], ["C", 0.3333, 0.5, 0.376], ["C", 0.5, 0.8333, 0.376], ["C", 0.5, 0.3333, 0.376], ["C", 0.6667, 0.6667, 0.376], ["C", 0.8333, 0.0, 0.376], ["C", 0.6667, 0.1667, 0.376], ["C", 0.8333, 0.5, 0.376], ["C", 0.0, 0.8333, 0.376], ["C", 0.0, 0.3333, 0.376], ["H", 0.1667, 0.6667, 0.3519], ["H", 0.3333, 0.0, 0.3519], ["H", 0.1667, 0.1667, 0.3519], ["H", 0.3333, 0.5, 0.3519], ["H", 0.5, 0.8333, 0.3519], ["H", 0.5, 0.3333, 0.3519], ["H", 0.6667, 0.6667, 0.3519], ["H", 0.8333, 0.0, 0.3519], ["H", 0.6667, 0.1667, 0.3519], ["H", 0.8333, 0.5, 0.3519], ["H", 0.0, 0.8333, 0.3519], ["H", 0.0, 0.3333, 0.3519], ["Si", 0.9985, 0.4986, 0.9992], ["Si", 0.1645, 0.832, 0.9987], ["Si", 0.0062, 0.996, 0.9998], ["Si", 0.1651, 0.3318, 1.0], ["Si", 0.3294, 0.6631, 0.9988], ["Si", 0.3352, 0.1674, 0.0083], ["Si", 0.5015, 0.506, 0.9983], ["Si", 0.6676, 0.831, 0.0012], ["Si", 0.4987, 0.9977, 0.0002], ["Si", 0.668, 0.3289, 0.9996], ["Si", 0.8343, 0.6678, 0.9996], ["Si", 0.8321, 0.1633, 0.9987], ["C", 0.1658, 0.6668, 0.0133], ["C", 0.3321, 0.9983, 0.0144], ["C", 0.1675, 0.1668, 0.0145], ["C", 0.3323, 0.4985, 0.0136], ["C", 0.4975, 0.8305, 0.0137], ["C", 0.5024, 0.3359, 0.0132], ["C", 0.6669, 0.6655, 0.015], ["C", 0.8381, 0.0001, 0.0133], ["C", 0.6665, 0.1634, 0.0142], ["C", 0.8321, 0.4978, 0.0135], ["C", 0.0017, 0.8315, 0.0147], ["C", 0.998, 0.3307, 0.0137], ["Si", 0.1659, 0.6665, 0.056], ["Si", 0.3327, 0.9988, 0.0575], ["Si", 0.166, 0.1667, 0.0576], ["Si", 0.3334, 0.5005, 0.0561], ["Si", 0.4993, 0.8323, 0.0563], ["Si", 0.5012, 0.3349, 0.0571], ["Si", 0.6665, 0.6664, 0.0566], ["Si", 0.8344, 0.9999, 0.0561], ["Si", 0.6676, 0.1662, 0.0565], ["Si", 0.8335, 0.4994, 0.0561], ["Si", 0.9997, 0.8322, 0.0566], ["Si", 0.9991, 0.333, 0.0561], ["C", 0.1667, 0.5, 0.0707], ["C", 0.3333, 0.8333, 0.0707], ["C", 0.1667, 1.0, 0.0707], ["C", 0.3333, 0.3333, 0.0707], ["C", 0.5, 0.6667, 0.0707], ["C", 0.5, 0.1667, 0.0707], ["C", 0.6667, 0.5, 0.0707], ["C", 0.8333, 0.8333, 0.0707], ["C", 0.6667, 1.0, 0.0707], ["C", 0.8333, 0.3333, 0.0707], ["C", 0.0, 0.6667, 0.0707], ["C", 0.0, 0.1667, 0.0707], ["Si", 0.1667, 0.5, 0.1134], ["Si", 0.3333, 0.8333, 0.1134], ["Si", 0.1667, 1.0, 0.1134], ["Si", 0.3333, 0.3333, 0.1134], ["Si", 0.5, 0.6667, 0.1134], ["Si", 0.5, 0.1667, 0.1134], ["Si", 0.6667, 0.5, 0.1134], ["Si", 0.8333, 0.8333, 0.1134], ["Si", 0.6667, 1.0, 0.1134], ["Si", 0.8333, 0.3333, 0.1134], ["Si", 0.0, 0.6667, 0.1134], ["Si", 0.0, 0.1667, 0.1134], ["C", 0.1667, 0.6667, 0.1276], ["C", 0.3333, 0.0, 0.1276], ["C", 0.1667, 0.1667, 0.1276], ["C", 0.3333, 0.5, 0.1276], ["C", 0.5, 0.8333, 0.1276], ["C", 0.5, 0.3333, 0.1276], ["C", 0.6667, 0.6667, 0.1276], ["C", 0.8333, 0.0, 0.1276], ["C", 0.6667, 0.1667, 0.1276], ["C", 0.8333, 0.5, 0.1276], ["C", 0.0, 0.8333, 0.1276], ["C", 0.0, 0.3333, 0.1276], ["Si", 0.1667, 0.6667, 0.1701], ["Si", 0.3333, 0.0, 0.1701], ["Si", 0.1667, 0.1667, 0.1701], ["Si", 0.3333, 0.5, 0.1701], ["Si", 0.5, 0.8333, 0.1701], ["Si", 0.5, 0.3333, 0.1701], ["Si", 0.6667, 0.6667, 0.1701], ["Si", 0.8333, 0.0, 0.1701], ["Si", 0.6667, 0.1667, 0.1701], ["Si", 0.8333, 0.5, 0.1701], ["Si", 0.0, 0.8333, 0.1701], ["Si", 0.0, 0.3333, 0.1701], ["C", 1.0, 0.5, 0.1841], ["C", 0.1667, 0.8333, 0.1841], ["C", 0.0, 0.0, 0.1841], ["C", 0.1667, 0.3333, 0.1841], ["C", 0.3333, 0.6667, 0.1841], ["C", 0.3333, 0.1667, 0.1841], ["C", 0.5, 0.5, 0.1841], ["C", 0.6667, 0.8333, 0.1841], ["C", 0.5, 1.0, 0.1841], ["C", 0.6667, 0.3333, 0.1841], ["C", 0.8333, 0.6667, 0.1841], ["C", 0.8333, 0.1667, 0.1841], ["Si", 1.0, 0.5, 0.2268], ["Si", 0.1667, 0.8333, 0.2268], ["Si", 0.0, 0.0, 0.2268], ["Si", 0.1667, 0.3333, 0.2268], ["Si", 0.3333, 0.6667, 0.2268], ["Si", 0.3333, 0.1667, 0.2268], ["Si", 0.5, 0.5, 0.2268], ["Si", 0.6667, 0.8333, 0.2268], ["Si", 0.5, 1.0, 0.2268], ["Si", 0.6667, 0.3333, 0.2268], ["Si", 0.8333, 0.6667, 0.2268], ["Si", 0.8333, 0.1667, 0.2268], ["C", 0.1667, 0.6667, 0.241], ["C", 0.3333, 0.0, 0.241], ["C", 0.1667, 0.1667, 0.241], ["C", 0.3333, 0.5, 0.241], ["C", 0.5, 0.8333, 0.241], ["C", 0.5, 0.3333, 0.241], ["C", 0.6667, 0.6667, 0.241], ["C", 0.8333, 0.0, 0.241], ["C", 0.6667, 0.1667, 0.241], ["C", 0.8333, 0.5, 0.241], ["C", 0.0, 0.8333, 0.241], ["C", 0.0, 0.3333, 0.241], ["H", 0.1667, 0.6667, 0.265], ["H", 0.3333, 0.0, 0.265], ["H", 0.1667, 0.1667, 0.265], ["H", 0.3333, 0.5, 0.265], ["H", 0.5, 0.8333, 0.265], ["H", 0.5, 0.3333, 0.265], ["H", 0.6667, 0.6667, 0.265], ["H", 0.8333, 0.0, 0.265], ["H", 0.6667, 0.1667, 0.265], ["H", 0.8333, 0.5, 0.265], ["H", 0.0, 0.8333, 0.265], ["H", 0.0, 0.3333, 0.265], ["N", 0.9278, 0.5965, 0.7719], ["O", 0.178, 0.853, 0.962], ["O", 0.8556, 0.5531, 0.8973], ["O", 0.8167, 0.1505, 0.9612], ["Zr", 0.3162, 0.0098, 0.6843], ["Sm", 0.8542, 0.7199, 0.8699], ["O", 0.0356, 0.0029, 0.9635], ["Sm", 0.244, 0.49, 0.7472], ["O", 0.2038, 0.8503, 0.8274], ["O", 0.4881, 0.0405, 0.7105], ["O", 0.5804, 0.3711, 0.831], ["Zr", 0.4904, 0.6839, 0.6823], ["O", 0.6696, 0.8312, 0.9651], ["O", 0.1719, 0.3203, 0.7092], ["N", 0.6426, 0.9637, 0.9126], ["O", 0.8274, 0.1776, 0.6546], ["O", 0.3716, 0.0538, 0.9061], ["O", 0.0811, 0.0794, 0.9071], ["Zr", 0.3247, 0.3243, 0.6835], ["O", 0.6655, 0.3305, 0.654], ["Zr", 0.6391, 0.6494, 0.7458], ["Zr", 0.5025, 0.26, 0.7521], ["O", 0.7319, 0.6716, 0.8207], ["O", 0.6699, 0.8238, 0.7136], ["Zr", 0.7655, 0.4681, 0.8057], ["O", 0.0052, 0.4947, 0.9627], ["Zr", 0.8828, 0.4241, 0.7424], ["N", 0.2908, 0.1188, 0.8493], ["O", 0.8634, 0.9477, 0.8596], ["O", 0.5072, 0.3918, 0.8964], ["Sm", 0.509, 0.7099, 0.9275], ["O", 0.1096, 0.5053, 0.8273], ["O", 0.1844, 0.8396, 0.6529], ["Sm", 0.6852, 0.5022, 0.9326], ["O", 0.8396, 0.6761, 0.9638], ["N", 0.0155, 0.4924, 0.656], ["N", 0.6869, 0.3433, 0.7141], ["N", 0.053, 0.4924, 0.7137], ["O", 0.0404, 0.9986, 0.8157], ["Zr", 0.1419, 0.4625, 0.9366], ["Zr", 0.6301, 0.0899, 0.8003], ["Zr", 0.8493, 0.8463, 0.6822], ["O", 0.0969, 0.2672, 0.847], ["N", 0.4979, 0.5004, 0.6578], ["Zr", 0.4652, 0.4573, 0.8064], ["O", 0.6686, 0.8316, 0.6548], ["O", 0.7242, 0.7291, 0.9091], ["O", 0.8743, 0.0958, 0.7858], ["O", 0.3147, 0.5181, 0.9079], ["O", 0.9936, 0.9958, 0.6539], ["O", 0.1549, 0.3206, 0.9633], ["Zr", 0.2511, 0.0607, 0.804], ["O", 0.5033, 0.042, 0.8433], ["O", 0.4863, 0.5087, 0.7134], ["Zr", 0.3053, 0.9076, 0.8666], ["O", 0.3191, 0.1652, 0.6534], ["O", 0.3167, 0.6476, 0.9618], ["Zr", 0.1666, 0.664, 0.6834], ["N", 0.6853, 0.2438, 0.8922], ["Zr", 0.6871, 0.5018, 0.6836], ["Zr", 0.0021, 0.8058, 0.7408], ["O", 0.486, 0.0006, 0.964], ["Sm", 0.8475, 0.9618, 0.932], ["Zr", 0.2341, 0.511, 0.8666], ["Sm", 0.3639, 0.8694, 0.7483], ["Zr", 0.0935, 0.0931, 0.8617], ["O", 0.9162, 0.5768, 0.8372], ["O", 0.4415, 0.0767, 0.7799], ["Zr", 0.1053, 0.6704, 0.8027], ["O", 0.495, 0.0267, 0.6544], ["N", 0.3425, 0.2667, 0.781], ["Zr", 0.813, 0.8857, 0.8121], ["O", 0.4687, 0.5978, 0.774], ["O", 0.1014, 0.853, 0.8889], ["O", 0.8341, 0.1809, 0.7135], ["O", 0.1673, 0.3223, 0.6526], ["O", 0.6525, 0.926, 0.82], ["N", 0.8083, 0.6611, 0.7163], ["O", 0.3172, 0.7314, 0.8727], ["Zr", 0.6656, 0.1782, 0.6862], ["O", 0.3763, 0.4908, 0.8405], ["Zr", 0.9905, 0.293, 0.8112], ["Zr", 0.175, 0.9705, 0.9273], ["O", 0.6155, 0.9753, 0.7601], ["Zr", 0.6401, 0.1281, 0.9345], ["Zr", 0.0125, 0.327, 0.6825], ["O", 0.3615, 0.1944, 0.7118], ["Zr", 0.5003, 0.2489, 0.8716], ["O", 0.5098, 0.5171, 0.962], ["O", 0.623, 0.4718, 0.7702], ["O", 0.8056, 0.8299, 0.7666], ["O", 0.0184, 0.376, 0.7694], ["O", 0.3516, 0.6897, 0.7144], ["O", 0.2514, 0.6721, 0.776], ["Sm", 0.6992, 0.0449, 0.8662], ["O", 0.1579, 0.8802, 0.7731], ["N", 0.8032, 0.2665, 0.8285], ["N", 0.8275, 0.6719, 0.6563], ["N", 0.0397, 0.4078, 0.8945], ["Zr", 0.8771, 0.4107, 0.8733], ["N", 0.3347, 0.6726, 0.6557], ["O", 0.7038, 0.2858, 0.7741], ["Zr", 0.8067, 0.0135, 0.7434], ["N", 0.1747, 0.8403, 0.7117], ["O", 0.6588, 0.3142, 0.9628], ["O", 0.9643, 0.9651, 0.7202]]}, "definitions": "The barrier for holes is the channel's valence edge less the insulator's, and that for electrons is the insulator's conduction edge less the channel's. By our own rule, the glass's valence edge passes over one filled level for every 20 anions, which in oxides usually puts it 0.2 to 0.7 eV under the highest, and with nitrogen can put it further. Its conduction edge passes over up to as many empty levels that are spread over fewer than ten atoms.", "run_times": ["r²SCAN and HSE06 on the channel's crystal in our DFT code (8 atoms): 8 s on 16 vCPUs (Intel Xeon).", "melt, quench and vibrations of the glass with PET-MAD, 6 runs (101 atoms): 1,404 to 2,249 s each on 4 vCPUs (AMD EPYC, Intel Xeon).", "r²SCAN relaxation of the glass in our DFT code, 6 runs (101 atoms): 191 to 884 s each on 16 vCPUs (AMD EPYC, Intel Xeon).", "levels of the glass in our DFT code, once with HSE06 and twice with dielectric-dependent PBE0, 6 runs (101 atoms): 217 to 870 s each on 16 vCPUs (AMD EPYC, Intel Xeon).", "melt and quench of the insulator on the channel with PET-MAD, 10 runs (274 atoms): 856 to 3,423 s each on 16 vCPUs (AMD EPYC, Intel Xeon).", "r²SCAN relaxation of the stack in our DFT code, 10 runs (370 atoms): 209 to 352 s each on 16 vCPUs (AMD EPYC)."]}